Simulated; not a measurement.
{"series": "Ti(CH3)Cl3* + Al* → Ti(CH3)Cl2* + AlCl*, on the clean faces of conductors", "what_changes": "the face", "about": "These values are gathered from the members' own records, and the series may have further members that aren't given here. A pair of members is compared in the methods that have both. The methods disagree on it if two put it in opposite orders, each by more than any stated margin, and it's otherwise too close to tell if one is within that margin. Signs are counted likewise. A percentage is null where the mean size is within the margin. Agreement between methods doesn't show that they're right.", "quantities": [{"quantity": "the reaction's energy, in eV", "methods_and_checks": ["Plane-wave PAW DFT. rev-vdW-DF2 made the structures and vibrations, from starts that learned potentials proposed, and r²SCAN+rVV10, optB88-vdW and RPBE are single points on those structures. optB88-vdW is close kin to rev-vdW-DF2, so their agreement shows little, and RPBE has no dispersion, so it binds large fragments too weakly. A star marks what is adsorbed. Each fragment is alone in its cell on a clean face, where a film that grows is crowded and rough. Energies are electronic, with no zero-point energy unless they say so. Against 9 binding energies of H, O and small molecules on Ru, Rh and Ir, derived from measurements, the mean absolute error was 0.33 eV (29% of the mean size) in rev-vdW-DF2, 0.49 (43%) in r²SCAN+rVV10, 0.33 (29%) in optB88-vdW and 0.29 (25%) in RPBE. In rev-vdW-DF2, all of them were too strong. RPBE's error is mostly that of NH₃ and two alkanes, which it binds too weakly or not at all. In rev-vdW-DF2, 7 differences between them of over 0.2 eV (0.61 on average) were 25% off, and 100% had the right sign. So rev-vdW-DF2 missed our pass mark (0.2 eV and 25%, with differences under 50% off and 85% right in sign). Trends between faces are barely tested. No measured case had a halogen, a precursor or a large ligand, or was on Mo or a compound. In all 26 whole reactions that were checked against tabulated enthalpies (of metal halides, carbonyls and RuO₄), all four methods put the way from the gaseous precursor to the film too far uphill, by a mean 1.6 to 1.9 eV a molecule (47% to 57% of the mean size). Their spread doesn't show this error, and how it's shared among the steps is unknown."], "members": [{"member": "Al₃Ti(110)", "note": "Ti(CH3)Cl2* has a moment in r²SCAN+rVV10 that differs from rev-vdW-DF2's by over 2 μB, so that energy may include the slab's own magnetism.", "rev-vdW-DF2": 0.11, "r²SCAN+rVV10": -0.05, "optB88-vdW": 0.11, "RPBE": -0.1}, {"member": "γ-TiAl(110)", "note": "Ti(CH3)Cl2* has a moment, but r²SCAN+rVV10 would make the whole slab a magnet. So that method ran without spin, and its energy includes rev-vdW-DF2's change with spin, of -0.01 eV. Ti(CH3)Cl2* has a moment in RPBE that differs from rev-vdW-DF2's by over 2 μB, so that energy may include the slab's own magnetism.", "rev-vdW-DF2": -0.36, "r²SCAN+rVV10": -0.43, "optB88-vdW": -0.36, "RPBE": -0.62}], "agreement": {"margin": 0.05, "all methods but RPBE": {"on_each_member's_sign": {"agree": 1, "disagree": 0, "too_close_to_tell": 1}, "on_each_pair's_order": {"agree": 1, "disagree": 0}}, "all methods": {"on_each_member's_sign": {"agree": 1, "disagree": 1}, "on_each_pair's_order": {"agree": 1, "disagree": 0}}, "r²SCAN+rVV10 against rev-vdW-DF2": {"on_each_member's_sign": {"agree": 1, "disagree": 0, "too_close_to_tell": 1}, "on_each_pair's_order": {"agree": 1, "disagree": 0}, "mean_difference": -0.115, "mean_absolute_difference_as_percent_of_the_mean_size": 48.9, "mean_absolute_difference_in_changes_between_members_as_percent_of_their_mean_size": 19.1}, "optB88-vdW against rev-vdW-DF2": {"on_each_member's_sign": {"agree": 2, "disagree": 0}, "on_each_pair's_order": {"agree": 1, "disagree": 0}, "mean_difference": 0.0, "mean_absolute_difference_as_percent_of_the_mean_size": 0.0, "mean_absolute_difference_in_changes_between_members_as_percent_of_their_mean_size": 0.0}, "RPBE against rev-vdW-DF2": {"on_each_member's_sign": {"agree": 1, "disagree": 1}, "on_each_pair's_order": {"agree": 1, "disagree": 0}, "mean_difference": -0.235, "mean_absolute_difference_as_percent_of_the_mean_size": 100.0, "mean_absolute_difference_in_changes_between_members_as_percent_of_their_mean_size": 10.6}}}, {"quantity": "the barrier, as the rise from the reactants to the highest of them, the top and the products, in eV", "methods_and_checks": ["Plane-wave PAW DFT. rev-vdW-DF2 made the structures and vibrations, from starts that learned potentials proposed, and r²SCAN+rVV10, optB88-vdW and RPBE are single points on those structures. optB88-vdW is close kin to rev-vdW-DF2, so their agreement shows little, and RPBE has no dispersion, so it binds large fragments too weakly. A star marks what is adsorbed. Each fragment is alone in its cell on a clean face, where a film that grows is crowded and rough. Energies are electronic, with no zero-point energy unless they say so. Against 15 barriers of small molecules on Ru, Rh, Ir and NiAl, derived from measurements (three are those of functionals that match molecular beams, one of them RPBE), the mean absolute error was 0.41 eV (46% of the mean size) in rev-vdW-DF2, 0.50 (55%) in r²SCAN+rVV10, 0.35 (39%) in optB88-vdW and 0.16 (18%) in RPBE. On average rev-vdW-DF2 put the 7 from the gas 0.56 eV (77%) too low, the 5 splittings on the surface 0.29 eV (31%) too low and the 3 recombinations 0.28 eV (22%) too high. In rev-vdW-DF2, 29 differences between them of over 0.2 eV (0.87 on average) were 58% off, and 86% had the right sign. So rev-vdW-DF2 missed our pass mark (0.2 eV and 25%, with differences under 50% off and 85% right in sign). RPBE met it. Trends between faces are barely tested. No measured case had a halogen, a precursor or a large ligand, or was on Mo or a silicide. In all 26 whole reactions that were checked against tabulated enthalpies (of metal halides, carbonyls and RuO₄), all four methods put the way from the gaseous precursor to the film too far uphill, by a mean 1.6 to 1.9 eV a molecule (47% to 57% of the mean size). Their spread doesn't show this error, and how it's shared among the steps is unknown."], "members": [{"member": "Al₃Ti(110)", "note": "Ti(CH3)Cl2* has a moment in r²SCAN+rVV10 that differs from rev-vdW-DF2's by over 2 μB, so that energy may include the slab's own magnetism.", "rev-vdW-DF2": 0.71, "r²SCAN+rVV10": 0.83, "optB88-vdW": 0.73, "RPBE": 0.79}, {"member": "γ-TiAl(110)", "note": "Ti(CH3)Cl2* has a moment, but r²SCAN+rVV10 would make the whole slab a magnet. So that method ran without spin, and its energy includes rev-vdW-DF2's change with spin, of -0.01 eV. Ti(CH3)Cl2* has a moment in RPBE that differs from rev-vdW-DF2's by over 2 μB, so that energy may include the slab's own magnetism.", "rev-vdW-DF2": 0.23, "r²SCAN+rVV10": 0.25, "optB88-vdW": 0.24, "RPBE": 0.29}], "agreement": {"margin": 0.05, "all methods but RPBE": {"on_each_member's_sign": {"agree": 2, "disagree": 0}, "on_each_pair's_order": {"agree": 1, "disagree": 0}}, "all methods": {"on_each_member's_sign": {"agree": 2, "disagree": 0}, "on_each_pair's_order": {"agree": 1, "disagree": 0}}, "r²SCAN+rVV10 against rev-vdW-DF2": {"on_each_member's_sign": {"agree": 2, "disagree": 0}, "on_each_pair's_order": {"agree": 1, "disagree": 0}, "mean_difference": 0.07, "mean_absolute_difference_as_percent_of_the_mean_size": 14.9, "mean_absolute_difference_in_changes_between_members_as_percent_of_their_mean_size": 20.8}, "optB88-vdW against rev-vdW-DF2": {"on_each_member's_sign": {"agree": 2, "disagree": 0}, "on_each_pair's_order": {"agree": 1, "disagree": 0}, "mean_difference": 0.015, "mean_absolute_difference_as_percent_of_the_mean_size": 3.2, "mean_absolute_difference_in_changes_between_members_as_percent_of_their_mean_size": 2.1}, "RPBE against rev-vdW-DF2": {"on_each_member's_sign": {"agree": 2, "disagree": 0}, "on_each_pair's_order": {"agree": 1, "disagree": 0}, "mean_difference": 0.07, "mean_absolute_difference_as_percent_of_the_mean_size": 14.9, "mean_absolute_difference_in_changes_between_members_as_percent_of_their_mean_size": 4.2}}}]}